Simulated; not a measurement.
{"formula": "MgGa2SiN4", "space_group": "I-42m", "property": "dielectric response", "method": {"name": "r²SCAN perturbation theory, at 0 K", "program": "dft", "known_error": "In our tests against measurements, in r²SCAN, electronic permittivities of main-group and closed-shell compounds were typically 4% too high (65 crystals), and static ones under 20 were 4% off (85, mostly measured at room temperature)."}, "notes": ["The indices and the reflectance, at normal incidence, hold well below the gap and above the vibrations, and the polarisability is by Clausius and Mossotti's relation. A single permittivity is a mean over directions, and the single index and the reflectance follow from the mean electronic permittivity. The principal indices are listed lowest first, and the birefringence is their spread.", "Tensors have x along a and y in the plane of a and b, and a Born tensor is that of the atom at its site's listed position, with a row for each direction of the field.", "The listed frequencies are harmonic, at Γ and transverse, with each degenerate set given once. Stability away from Γ wasn't calculated.", "The static permittivity is for a cell that keeps its shape, so it leaves out any part from a piezoelectric strain.", "The remaining notes are on the crystal's structure and ground state.", "The gap in r²SCAN is typically 20 to 30% too narrow, by our tests."], "caution": "Some of these results are doubtful; see the notes after them.", "structure": {"cell": {"a": 4.538, "c": 8.505}, "sites": [["Mg", "2a", 0, 0, 0], ["Ga", "4d", 0, 0.5, 0.25], ["Si", "2b", 0, 0, 0.5], ["N", "8i", 0.2211, 0.2211, 0.3793]], "relaxed_in": "r²SCAN", "starting_structure": "a calculated one from the Alexandria database"}, "values": {"static_permittivity": 9.02, "electronic_permittivity": 4.78, "ionic_permittivity": 4.24, "refractive_index": 2.19, "principal_refractive_indices": [2.181, 2.181, 2.198], "birefringence": 0.016, "reflectance_below_the_gap": 0.139, "electronic_polarisability_Å3_per_formula_unit": 11.7, "static_permittivity_tensor": [[8.8, 0, 0], [0, 8.8, 0], [0, 0, 9.48]], "electronic_permittivity_tensor": [[4.76, 0, 0], [0, 4.76, 0], [0, 0, 4.83]], "born_charges_e": [{"site": "Mg", "mean": 1.96}, {"site": "Ga", "mean": 2.66, "tensor": [[2.75, 0.1, 0], [-0.1, 2.75, 0], [0, 0, 2.49]]}, {"site": "Si", "mean": 3.05, "tensor": [[2.77, 0, 0], [0, 2.77, 0], [0, 0, 3.61]]}, {"site": "N", "mean": -2.58, "tensor": [[-2.56, 0.08, 0.38], [0.08, -2.56, 0.38], [0.38, 0.38, -2.64]]}], "infrared_active_frequencies_cm-1": [261, 270, 323, 434, 436, 544, 593, 621, 799, 802], "permittivity_that_each_adds": [0.1, 0.04, 0.06, 0.81, 0.53, 0.01, 0.64, 1.23, 0.5, 0.32], "other_optical_frequencies_cm-1": [212, 595, 619, 676, 808], "highest_polar_longitudinal_frequency_cm-1": 923}, "ground_state": {"method": "r²SCAN", "program": "dft", "energy_above_hull_meV_per_atom": 29, "magnetic_order": "none"}, "notes_on_the_results": {"notes": ["The k-mesh may be coarse for the vibrations. It wasn't refined further, since a small error in their forces would change the static permittivity by under 4%.", "Of the 4.24 that the ions add to the mean permittivity, 1.23 comes from the vibration at 621 cm⁻¹ (kinetic energy 79% N and 16% Si), 0.81 from that at 434 cm⁻¹ (38% Mg, 32% Si and 21% N) and 0.64 from that at 593 cm⁻¹ (62% N and 31% Si). The polar vibrations' mean frequency, weighted by what each adds and taken over inverse squares, is 534 cm⁻¹. That leaves out those under 270 cm⁻¹, which together add only 0.10.", "The lowest optical vibration's kinetic energy is 97% Ga, and the highest one's 100% N."]}, "run_times": {"this_property": ["r²SCAN DFPT Γ-point phonons, permittivity and Born charges with their ground state (8 atoms, 5×5×5 k-mesh, further k-points of its own for the field's response): 4 s on one H100 GPU."]}}